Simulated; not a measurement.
{"series": "A free film of polar orthorhombic (Pca2₁) ZrO2 with (110) faces, 8 layers of cations thick, at its crystal's own lattice, with n × (O replaced by 2 F) on each face of the cell", "what_changes": "the number n", "about": "These values are gathered from the members' own records, and the series may have further members that aren't given here. A pair of members is compared in the methods that have both. The methods disagree on it if two put it in opposite orders, each by more than any stated margin, and it's otherwise too close to tell if one is within that margin. Signs are counted likewise. A percentage is null where the mean size is within the margin. Agreement between methods doesn't show that they're right.", "quantities": [{"quantity": "the mean surface energy of its two faces, against free HF and H2O at 0 K, in J/m²", "methods_and_checks": ["Single points, in VASP unless another code is named, on r²SCAN+rVV10 structures that the learned potential PET-MAD searched, at 0 K with static nuclei. One-shot HSE06 is HSE06's energy and levels on r²SCAN+rVV10's orbitals, without self-consistency. It hasn't been checked against measurements. A search with twice the effort, from another seed, found a lower form, by over 0.02 J/m², in 3 of 34 films with an ending or moved ions that keep their phase. The largest gain was 0.09 J/m², or 8% of their mean surface energy. The records give the forms so found, but a film with no such start may have missed as much."], "members": [{"member": "n = 1", "r²SCAN+rVV10": 0.512, "r²SCAN": 0.294, "PBEsol": 0.294, "LDA": 0.42, "one-shot HSE06": 0.225}, {"member": "n = 2", "r²SCAN+rVV10": -0.387, "r²SCAN": -0.583, "PBEsol": -0.474, "LDA": -0.437, "one-shot HSE06": -0.575}, {"member": "n = 3", "note": "It lies on another cut of the crystal than the one that breaks the fewest bonds, on which it ended higher or left its phase. Its cut leaves part of a rumpled layer on each face, so each of its layers here joins parts of two. Like films may lie on either cut, and a difference between them can be mainly due to that. The bare film that its change counts from lies on another cut of the crystal, so that change includes rearranging the film from one cut to the other. Its cut leaves two unlike faces.", "r²SCAN+rVV10": -1.044, "r²SCAN": -1.21, "PBEsol": -1.009, "LDA": -1.116, "one-shot HSE06": -1.094}], "agreement": {"margin": 0.02, "all methods": {"on_each_member's_sign": {"agree": 3, "disagree": 0}, "on_each_pair's_order": {"agree": 3, "disagree": 0}}, "r²SCAN against r²SCAN+rVV10": {"on_each_member's_sign": {"agree": 3, "disagree": 0}, "on_each_pair's_order": {"agree": 3, "disagree": 0}, "mean_difference": -0.193, "mean_absolute_difference_as_percent_of_the_mean_size": 29.9, "mean_absolute_difference_in_changes_between_members_as_percent_of_their_mean_size": 3.3}, "PBEsol against r²SCAN+rVV10": {"on_each_member's_sign": {"agree": 3, "disagree": 0}, "on_each_pair's_order": {"agree": 3, "disagree": 0}, "mean_difference": -0.09, "mean_absolute_difference_as_percent_of_the_mean_size": 17.5, "mean_absolute_difference_in_changes_between_members_as_percent_of_their_mean_size": 16.3}, "LDA against r²SCAN+rVV10": {"on_each_member's_sign": {"agree": 3, "disagree": 0}, "on_each_pair's_order": {"agree": 3, "disagree": 0}, "mean_difference": -0.0713, "mean_absolute_difference_as_percent_of_the_mean_size": 11.0, "mean_absolute_difference_in_changes_between_members_as_percent_of_their_mean_size": 2.7}, "one-shot HSE06 against r²SCAN+rVV10": {"on_each_member's_sign": {"agree": 3, "disagree": 0}, "on_each_pair's_order": {"agree": 3, "disagree": 0}, "mean_difference": -0.175, "mean_absolute_difference_as_percent_of_the_mean_size": 27.0, "mean_absolute_difference_in_changes_between_members_as_percent_of_their_mean_size": 15.2}}}, {"quantity": "the film's energy over the compound's usual crystal, against free HF and H2O at 0 K, in meV per cation", "methods_and_checks": ["Single points, in VASP unless another code is named, on r²SCAN+rVV10 structures that the learned potential PET-MAD searched, at 0 K with static nuclei. One-shot HSE06 is HSE06's energy and levels on r²SCAN+rVV10's orbitals, without self-consistency. It hasn't been checked against measurements. A search with twice the effort, from another seed, found a lower form, by over 0.02 J/m², in 3 of 34 films with an ending or moved ions that keep their phase. The largest gain was 0.09 J/m², or 8% of their mean surface energy. The records give the forms so found, but a film with no such start may have missed as much."], "members": [{"member": "n = 1", "r²SCAN+rVV10": 183.1, "r²SCAN": 135.2, "PBEsol": 137.6, "LDA": 161.8, "one-shot HSE06": 127.5}, {"member": "n = 2", "r²SCAN+rVV10": -77.4, "r²SCAN": -119.2, "PBEsol": -85.2, "LDA": -86.6, "one-shot HSE06": -104.2}, {"member": "n = 3", "note": "It lies on another cut of the crystal than the one that breaks the fewest bonds, on which it ended higher or left its phase. Its cut leaves part of a rumpled layer on each face, so each of its layers here joins parts of two. Like films may lie on either cut, and a difference between them can be mainly due to that. The bare film that its change counts from lies on another cut of the crystal, so that change includes rearranging the film from one cut to the other. Its cut leaves two unlike faces.", "r²SCAN+rVV10": -268.1, "r²SCAN": -300.8, "PBEsol": -240.3, "LDA": -283.5, "one-shot HSE06": -254.8}], "agreement": {"margin": 3.0, "all methods": {"on_each_member's_sign": {"agree": 3, "disagree": 0}, "on_each_pair's_order": {"agree": 3, "disagree": 0}}, "r²SCAN against r²SCAN+rVV10": {"on_each_member's_sign": {"agree": 3, "disagree": 0}, "on_each_pair's_order": {"agree": 3, "disagree": 0}, "mean_difference": -40.8, "mean_absolute_difference_as_percent_of_the_mean_size": 23.2, "mean_absolute_difference_in_changes_between_members_as_percent_of_their_mean_size": 3.4}, "PBEsol against r²SCAN+rVV10": {"on_each_member's_sign": {"agree": 3, "disagree": 0}, "on_each_pair's_order": {"agree": 3, "disagree": 0}, "mean_difference": -8.5, "mean_absolute_difference_as_percent_of_the_mean_size": 15.3, "mean_absolute_difference_in_changes_between_members_as_percent_of_their_mean_size": 16.2}, "LDA against r²SCAN+rVV10": {"on_each_member's_sign": {"agree": 3, "disagree": 0}, "on_each_pair's_order": {"agree": 3, "disagree": 0}, "mean_difference": -15.3, "mean_absolute_difference_as_percent_of_the_mean_size": 8.7, "mean_absolute_difference_in_changes_between_members_as_percent_of_their_mean_size": 2.7}, "one-shot HSE06 against r²SCAN+rVV10": {"on_each_member's_sign": {"agree": 3, "disagree": 0}, "on_each_pair's_order": {"agree": 3, "disagree": 0}, "mean_difference": -23.0, "mean_absolute_difference_as_percent_of_the_mean_size": 18.1, "mean_absolute_difference_in_changes_between_members_as_percent_of_their_mean_size": 15.3}}}, {"quantity": "the film's gap, in eV", "methods_and_checks": ["Single points, in VASP unless another code is named, on r²SCAN+rVV10 structures that the learned potential PET-MAD searched, at 0 K with static nuclei. One-shot HSE06 is HSE06's energy and levels on r²SCAN+rVV10's orbitals, without self-consistency. The crystals' ionisation energies in HSE06, one-shot or self-consistent, against 9 from photoemission on oxides and GaN: 7% off on average (our mark is 10%), and 3 are too large in size; the changes between them are 71% off (mark 50%), and 24 of 27 go the right way. This missed our marks. A search with twice the effort, from another seed, found a lower form, by over 0.02 J/m², in 3 of 34 films with an ending or moved ions that keep their phase. The largest gain was 0.09 J/m², or 8% of their mean surface energy. The records give the forms so found, but a film with no such start may have missed as much. One-shot gaps are wider than self-consistent ones by 10% in TiO2, 32% in CeO2, and within 5% of them in our other compounds that had both."], "members": [{"member": "n = 1", "r²SCAN+rVV10": 4.35, "one-shot HSE06": 5.58}, {"member": "n = 2", "r²SCAN+rVV10": 4.57, "one-shot HSE06": 5.79}, {"member": "n = 3", "note": "It lies on another cut of the crystal than the one that breaks the fewest bonds, on which it ended higher or left its phase. Its cut leaves part of a rumpled layer on each face, so each of its layers here joins parts of two. Like films may lie on either cut, and a difference between them can be mainly due to that. The bare film that its change counts from lies on another cut of the crystal, so that change includes rearranging the film from one cut to the other. Its cut leaves two unlike faces.", "r²SCAN+rVV10": 4.52, "one-shot HSE06": 5.75}], "agreement": {"margin": 0.05, "one-shot HSE06 against r²SCAN+rVV10": {"on_each_member's_sign": {"agree": 3, "disagree": 0}, "on_each_pair's_order": {"agree": 2, "disagree": 0, "too_close_to_tell": 1}, "mean_difference": 1.23, "mean_absolute_difference_as_percent_of_the_mean_size": 27.4, "mean_absolute_difference_in_changes_between_members_as_percent_of_their_mean_size": 4.5}}}, {"quantity": "the crystal's ionisation energy through the film's faces, as their mean, in eV", "methods_and_checks": ["Single points, in VASP unless another code is named, on r²SCAN+rVV10 structures that the learned potential PET-MAD searched, at 0 K with static nuclei. One-shot HSE06 is HSE06's energy and levels on r²SCAN+rVV10's orbitals, without self-consistency. The crystals' ionisation energies in HSE06, one-shot or self-consistent, against 9 from photoemission on oxides and GaN: 7% off on average (our mark is 10%), and 3 are too large in size; the changes between them are 71% off (mark 50%), and 24 of 27 go the right way. This missed our marks. A search with twice the effort, from another seed, found a lower form, by over 0.02 J/m², in 3 of 34 films with an ending or moved ions that keep their phase. The largest gain was 0.09 J/m², or 8% of their mean surface energy. The records give the forms so found, but a film with no such start may have missed as much. One-shot gaps are wider than self-consistent ones by 10% in TiO2, 32% in CeO2, and within 5% of them in our other compounds that had both."], "members": [{"member": "n = 1", "r²SCAN+rVV10": 8.22, "one-shot HSE06": 8.96}, {"member": "n = 2", "r²SCAN+rVV10": 9.49, "one-shot HSE06": 10.24}, {"member": "n = 3", "note": "It lies on another cut of the crystal than the one that breaks the fewest bonds, on which it ended higher or left its phase. Its cut leaves part of a rumpled layer on each face, so each of its layers here joins parts of two. Like films may lie on either cut, and a difference between them can be mainly due to that. The bare film that its change counts from lies on another cut of the crystal, so that change includes rearranging the film from one cut to the other. Its cut leaves two unlike faces.", "r²SCAN+rVV10": 9.2, "one-shot HSE06": 9.94}], "agreement": {"margin": 0.05, "one-shot HSE06 against r²SCAN+rVV10": {"on_each_member's_sign": {"agree": 3, "disagree": 0}, "on_each_pair's_order": {"agree": 3, "disagree": 0}, "mean_difference": 0.743, "mean_absolute_difference_as_percent_of_the_mean_size": 8.3, "mean_absolute_difference_in_changes_between_members_as_percent_of_their_mean_size": 0.8}}}, {"quantity": "the energy of the change from the bare film, against free HF and H2O at 0 K, in eV for each (O replaced by 2 F)", "methods_and_checks": ["Single points, in VASP unless another code is named, on r²SCAN+rVV10 structures that the learned potential PET-MAD searched, at 0 K with static nuclei. One-shot HSE06 is HSE06's energy and levels on r²SCAN+rVV10's orbitals, without self-consistency. It hasn't been checked against measurements. A search with twice the effort, from another seed, found a lower form, by over 0.02 J/m², in 3 of 34 films with an ending or moved ions that keep their phase. The largest gain was 0.09 J/m², or 8% of their mean surface energy. The records give the forms so found, but a film with no such start may have missed as much."], "members": [{"member": "n = 1", "r²SCAN+rVV10": -3.186, "r²SCAN": -3.155, "PBEsol": -2.859, "LDA": -3.023, "one-shot HSE06": -3.032}, {"member": "n = 2", "r²SCAN+rVV10": -2.635, "r²SCAN": -2.595, "PBEsol": -2.321, "LDA": -2.505, "one-shot HSE06": -2.443}, {"member": "n = 3", "note": "It lies on another cut of the crystal than the one that breaks the fewest bonds, on which it ended higher or left its phase. Its cut leaves part of a rumpled layer on each face, so each of its layers here joins parts of two. Like films may lie on either cut, and a difference between them can be mainly due to that. The bare film that its change counts from lies on another cut of the crystal, so that change includes rearranging the film from one cut to the other. Its cut leaves two unlike faces.", "r²SCAN+rVV10": -2.265, "r²SCAN": -2.214, "PBEsol": -1.961, "LDA": -2.195, "one-shot HSE06": -2.03}], "agreement": {"margin": 0.03, "all methods": {"on_each_member's_sign": {"agree": 3, "disagree": 0}, "on_each_pair's_order": {"agree": 3, "disagree": 0}}, "r²SCAN against r²SCAN+rVV10": {"on_each_member's_sign": {"agree": 3, "disagree": 0}, "on_each_pair's_order": {"agree": 3, "disagree": 0}, "mean_difference": 0.0407, "mean_absolute_difference_as_percent_of_the_mean_size": 1.5, "mean_absolute_difference_in_changes_between_members_as_percent_of_their_mean_size": 2.2}, "PBEsol against r²SCAN+rVV10": {"on_each_member's_sign": {"agree": 3, "disagree": 0}, "on_each_pair's_order": {"agree": 3, "disagree": 0}, "mean_difference": 0.315, "mean_absolute_difference_as_percent_of_the_mean_size": 11.7, "mean_absolute_difference_in_changes_between_members_as_percent_of_their_mean_size": 2.5}, "LDA against r²SCAN+rVV10": {"on_each_member's_sign": {"agree": 3, "disagree": 0}, "on_each_pair's_order": {"agree": 3, "disagree": 0}, "mean_difference": 0.121, "mean_absolute_difference_as_percent_of_the_mean_size": 4.5, "mean_absolute_difference_in_changes_between_members_as_percent_of_their_mean_size": 10.1}, "one-shot HSE06 against r²SCAN+rVV10": {"on_each_member's_sign": {"agree": 3, "disagree": 0}, "on_each_pair's_order": {"agree": 3, "disagree": 0}, "mean_difference": 0.194, "mean_absolute_difference_as_percent_of_the_mean_size": 7.2, "mean_absolute_difference_in_changes_between_members_as_percent_of_their_mean_size": 8.8}}}, {"quantity": "the mean surface stress, in N/m", "methods_and_checks": ["Single points, in VASP unless another code is named, on r²SCAN+rVV10 structures that the learned potential PET-MAD searched, at 0 K with static nuclei. One-shot HSE06 is HSE06's energy and levels on r²SCAN+rVV10's orbitals, without self-consistency. It hasn't been checked against measurements. A search with twice the effort, from another seed, found a lower form, by over 0.02 J/m², in 3 of 34 films with an ending or moved ions that keep their phase. The largest gain was 0.09 J/m², or 8% of their mean surface energy. The records give the forms so found, but a film with no such start may have missed as much."], "members": [{"member": "n = 1", "r²SCAN+rVV10": 0.02}, {"member": "n = 2", "r²SCAN+rVV10": -0.85}, {"member": "n = 3", "note": "It lies on another cut of the crystal than the one that breaks the fewest bonds, on which it ended higher or left its phase. Its cut leaves part of a rumpled layer on each face, so each of its layers here joins parts of two. Like films may lie on either cut, and a difference between them can be mainly due to that. The bare film that its change counts from lies on another cut of the crystal, so that change includes rearranging the film from one cut to the other. Its cut leaves two unlike faces.", "r²SCAN+rVV10": -0.42}]}, {"quantity": "the polar shift in the film's middle, as a percentage of the crystal's", "methods_and_checks": ["Single points, in VASP unless another code is named, on r²SCAN+rVV10 structures that the learned potential PET-MAD searched, at 0 K with static nuclei. One-shot HSE06 is HSE06's energy and levels on r²SCAN+rVV10's orbitals, without self-consistency. It hasn't been checked against measurements. A search with twice the effort, from another seed, found a lower form, by over 0.02 J/m², in 3 of 34 films with an ending or moved ions that keep their phase. The largest gain was 0.09 J/m², or 8% of their mean surface energy. The records give the forms so found, but a film with no such start may have missed as much."], "members": [{"member": "n = 1", "r²SCAN+rVV10": 92.0}, {"member": "n = 2", "r²SCAN+rVV10": 88.0}, {"member": "n = 3", "note": "It lies on another cut of the crystal than the one that breaks the fewest bonds, on which it ended higher or left its phase. Its cut leaves part of a rumpled layer on each face, so each of its layers here joins parts of two. Like films may lie on either cut, and a difference between them can be mainly due to that. The bare film that its change counts from lies on another cut of the crystal, so that change includes rearranging the film from one cut to the other. Its cut leaves two unlike faces.", "r²SCAN+rVV10": 93.0}]}]}